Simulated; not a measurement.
{"formula": "Y2Zr2GaSb", "space_group": "I4mm", "property": "relaxed structure and formation energy", "method": {"name": "r²SCAN", "program": "dft", "known_error": "On alloys and other crystals with few anions or none in our tests, it missed measured formation enthalpies by 0.05 eV per atom and volumes by 1.5% on average. Its competing phases and elements may have used any of our builds. Put on one zero, their energies agreed within 0.13 meV per atom in nine of ten, but about one magnetic run in fifty ended in another state."}, "notes": ["A learned potential took the relaxation's first steps, and DFT finished it. No distortion of lower symmetry was looked for, except any that an order of spins or orbitals brings, so the crystal may be unstable against one.", "The values with spin–orbit coupling rest on a further run, with no atom moved and the spins started along c. All the others leave it out.", "The hull is built from a list of measured and predicted phases of these elements, in the same method. Most of those were relaxed by a learned potential and then loosely by DFT, which in a few left the potential's cell as it was.", "In our tests the cohesive energies of 22 transition metals missed by 0.4 eV per atom on average, and a compound carries its elements' errors in proportion.", "The states at the Fermi level are averaged over about 0.1 eV.", "A label such as Y1 counts that element's sites, in the structure's order.", "Our list of phases has no other structure of this formula, so none was compared.", "r²SCAN can give a metal moments that are too large, or that the real one lacks, and can choose the wrong order."], "values": {"formation_energy_eV_per_atom": -0.717, "energy_above_hull_meV_per_atom": 44, "cohesive_energy_eV_per_atom": 4.88, "band_gap_eV": 0.0, "states_at_fermi_level_per_eV_per_atom": 0.85, "unenhanced_sommerfeld_coefficient_mJ_per_K2_per_mol_of_atoms": 2.0, "density_g_per_cm3": 6.13, "volume_Å3_per_atom": 24.9, "magnetic_order": "ferromagnetic", "kind_of_order_is_decided_in_this_method": true, "net_moment_μB_per_formula_unit": 2.75, "formation_energy_with_spin_orbit_eV_per_atom": -0.717, "band_gap_with_spin_orbit_eV": 0.0, "states_at_fermi_level_with_spin_orbit_per_eV_per_atom": 0.85, "dimensions_of_bonding": 3, "is_polar": true, "nearest_neighbours_Å": {"Zr–Ga": 2.93, "Zr–Sb": 3.09, "Y–Ga": 3.11}, "neighbours": {"Y1": "4 Ga at 3.11 Å, 1 Sb at 3.20 Å, 4 Zr at 3.47 Å and 4 Y at 3.85 Å", "Y2": "1 Ga at 3.12 Å, 4 Sb at 3.13 Å, 4 Zr at 3.71 Å and 4 Y at 3.85 Å", "Zr": "2 Ga at 2.93 Å, 4 Zr at 3.03 Å, 2 Sb at 3.09 Å and 4 Y (2 at 3.47 and 2 at 3.71 Å) [distorted cuboctahedron]", "Ga": "4 Zr at 2.93 Å and 5 Y (4 at 3.11 and 1 at 3.12 Å)", "Sb": "4 Zr at 3.09 Å and 5 Y (4 at 3.13 and 1 at 3.20 Å)"}, "lowest_mixture_of_other_formulas": [{"formula": "Y5GaSb2", "space_group": "Pnma", "share_of_atoms": 0.444, "formation_energy_eV_per_atom": -0.957, "structure_is_by_analogy": true}, {"formula": "Zr2Ga", "space_group": "I4/mcm", "share_of_atoms": 0.333, "formation_energy_eV_per_atom": -0.53, "structure_is_from": "the Materials Project"}, {"formula": "YZrSb", "space_group": "P4/nmm", "share_of_atoms": 0.167, "formation_energy_eV_per_atom": -0.955, "structure_is_from": "OQMD"}, {"formula": "Zr", "share_of_atoms": 0.056}], "energy_above_that_mixture_meV_per_atom": 44}, "structure": {"cell": {"a": 4.281, "c": 16.306}, "sites": [["Y", "2a", 0, 0, 0], ["Y", "2a", 0, 0, 0.3536], ["Zr", "4b", 0, 0.5, 0.1676], ["Ga", "2a", 0, 0, 0.545], ["Sb", "2a", 0, 0, 0.804]], "relaxed_in": "r²SCAN", "before_relaxation": {"source": "a calculated one from the Open Quantum Materials Database", "space_group": "I4mm", "cell": {"a": 4.247, "c": 16.372}, "sites": [["Y", "2a", 0, 0, 0], ["Y", "2a", 0, 0, 0.3528], ["Zr", "4b", 0, 0.5, 0.168], ["Ga", "2a", 0, 0, 0.5403], ["Sb", "2a", 0, 0, 0.8036]]}}, "notes_on_the_results": {"notes": ["The formation energy is relative to hcp Y (ferromagnetic in r²SCAN, unlike the real metal; the moments lower that metal by about 40 meV per Y atom), ω-Zr (lower in r²SCAN than its usual form), α-Ga and rhombohedral Sb."]}, "run_times": {"relaxation_and_ground_state": ["The learned potential PET-MAD, first guess at the structure, which DFT may not use (6 atoms): 11 s on 4 vCPUs (AMD EPYC).", "r²SCAN single point, 15 runs: from 11 s (6 atoms, 400 k-points, light settings) to 59 s (12 atoms, 196 k-points, spin-polarised, light settings) on 4 vCPUs (AMD EPYC), summing to 8.3 min.", "r²SCAN single point, 6 runs (12 atoms, spin-polarised): from 27 s (200 k-points, light settings) to 49 s (288 k-points) on 16 vCPUs (AMD EPYC), summing to 3.9 min.", "r²SCAN relaxation, 3 runs (spin-polarised): from 17 s (6 atoms, 243 k-points, 5 steps) to 69 s (12 atoms, 135 k-points, 6 steps) on 16 vCPUs (AMD EPYC), summing to 1.9 min.", "r²SCAN single point with band energies (6 atoms, 576 k-points, bands at 157 k-points, spin-polarised): 19 s on 16 vCPUs (AMD EPYC).", "r²SCAN single point with density of states, 2 runs (6 atoms, 147 k-points, 1,176-point k-mesh for the density of states, spin-polarised): 37 to 51 s each on 4 vCPUs (AMD EPYC).", "r²SCAN+SOC single point with density of states (6 atoms, 147 k-points, 1,176-point k-mesh for the density of states): 25 s on 16 vCPUs (AMD EPYC).", "Together these used 2.4 vCPU-hours."]}}